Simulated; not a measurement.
{"formula": "Cs2Li3GaO4", "space_group": "Ibam", "property": "refractive index and optical absorption", "method": {"name": "r²SCAN by independent particles, moved to HSE06's gap, without excitons, local fields, phonons or spin–orbit coupling", "program": "dft", "known_error": "In our tests on 54 crystals with direct gaps over 1.2 eV, it missed the refractive index measured below the gap by 3% on average, while Abbe numbers were about a quarter too high, and absorption near the edge was often only half the measured."}, "notes": ["The remaining notes are on the crystal's structure and ground state.", "The gap in r²SCAN is typically 20 to 30% too narrow, by our tests."], "values": {"refractive_index_at_long_wavelengths": 1.77, "electronic_permittivity": 3.13, "refractive_index_at_589_nm": 1.8, "refractive_index_at_589_nm_by_polarisation": {"along a": 1.79, "along b": 1.79, "along c": 1.81}, "birefringence_at_long_wavelengths": 0.014, "birefringence_at_589_nm": 0.019, "abbe_number": 41, "onset_of_direct_absorption_at_1_per_μm_eV": 5.57, "onset_above_band_gap_eV": 0.06, "onset_of_direct_absorption_at_10_per_μm_eV": 6.09, "direct_absorption_at_589_nm_per_μm": 0, "efficiency_of_an_ideal_solar_cell_0.5_μm_thick_by_direct_absorption_percent": 0.0}, "structure": {"cell": {"a": 5.021, "b": 9.987, "c": 11.854}, "sites": [["Cs", "8j", 0.2394, 0.1276, 0], ["Li", "4a", 0, 0, 0.25], ["Li", "8g", 0, 0.2404, 0.25], ["Ga", "4b", 0.5, 0, 0.25], ["O", "16k", 0.2329, 0.3822, 0.1765]], "relaxed_in": "r²SCAN", "starting_structure": "a calculated one from the Materials Project"}, "ground_state": {"method": "r²SCAN", "program": "dft", "energy_above_hull_meV_per_atom": 0, "magnetic_order": "none"}, "notes_on_the_results": {"notes": ["Every transition is moved up by 0.87 eV, which makes the least direct gap 5.54 eV, as in HSE06. The band gap in HSE06 is 5.51 eV, and without phonons nothing is absorbed between the two.", "The transition across r²SCAN's least direct gap, at Γ, is allowed: its Kane energy 2|p|²/m is 2.64 eV, as a mean over polarisations (0.00 along a, 0.00 along b and 7.9 along c). Another strong transition lies only 0.08 eV higher, and isn't counted.", "Some polarisation reaches 1 per μm at 5.54 eV, and at 5.65 eV all of them do, a spread of 0.10 eV. By axis, it is first reached at 5.62 eV along a, 5.65 eV along b and 5.54 eV along c.", "Up to 13 eV, the mean ε₂, smoothed, has a peak of 3.5 at 7.1 eV.", "The onsets share the error of HSE06's gap. In our tests on crystals other than halides to which it gave 4 to 6 eV, HSE06 missed 14 measured band gaps by 0.4 eV on average, nearly always too narrow, and 28 edges of absorption by as much, either way."]}, "run_times": {"this_property": ["HSE06 single point with band energies (20 atoms, 24 k-points, bands at 2 k-points): 21 s on 16 vCPUs (AMD EPYC).", "r²SCAN single point with independent-particle optics, 2 runs (20 atoms, 72 k-points): 16 s (1 k-point for the optics, 40 empty bands) and 7.7 min (63 empty bands) on 4 vCPUs (AMD EPYC).", "Together these used 37 vCPU-minutes."]}}